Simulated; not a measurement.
{"formula": "Mg2Si", "space_group": "Fm-3m", "property": "the elastic constants, and the bulk, shear and Young's moduli", "method": {"name": "small strains, starting from the crystal as relaxed in revPBE", "program": "our DFT code", "run_in": "revPBE", "as_run": ["Our DFT code strained the relaxed crystal, in revPBE."], "in_general": "The cell is strained slightly along each independent direction, its atoms are relaxed, and the elastic constants are read from the stresses, in the ground state's own method and magnetic order. The moduli are Hill's means for a dense polycrystal at 0 K. They say how a perfect crystal gives at first, and nothing of when it yields or breaks. Our DFT code, VASP or ABINIT gives the forces and stresses, and our own scripts fit the constants to them. Outside our DFT code they also relax the atoms, and they correct VASP's stress for its cutoff."}, "notes": ["Our DFT code strained the relaxed crystal, in revPBE."], "values": {"bulk_modulus_in_GPa": 52, "shear_modulus_in_GPa": 44, "Young's_modulus_in_GPa": 104}, "structure": {"cell": {"a": 6.409}, "sites": [["Mg", "8c", 0.25, 0.25, 0.25], ["Si", "4a", 0, 0, 0]], "relaxed_in": "revPBE", "starting_structure": "a measured one from the Crystallography Open Database"}, "notes_on_the_results": {"notes": ["Elastic constants in GPa (atoms relaxed under strains of about 1%): C₁₁ = 113, C₁₂ = 21.3, C₄₄ = 43.3.", "A polycrystal, by Hill's mean: bulk modulus 52.0 GPa, shear modulus 44.3 GPa, Young's modulus 104 GPa, Poisson's ratio 0.17."]}, "run_times": {"this_calculation": ["Our DFT code, revPBE relaxation in a fixed cell for the elastic constants, 2 runs (3 atoms, 16×16×16 k-mesh, 3 steps): 5 to 13 s each on 16 vCPUs (Intel Xeon)."]}}